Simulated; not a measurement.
{"formula": "Al2O3", "space_group": "Pm", "property": "orbital make-up of the electronic states", "method": {"name": "r²SCAN, with Löwdin's projections of the states", "program": "our DFT code", "known_error": "In our tests on 61 crystals, our DFT code and VASP agreed within 0.05 eV on a centre and 1 point on a share nine times in ten, but another choice of orbitals often changes a share by 10 to 60% of itself, and typically moves a centre by 0.1 eV, or by 0.3 for an early metal's d and 0.7 for a metal's p."}, "notes": ["Our DFT code projects the states on free atoms' orbitals, made orthogonal by Löwdin's method, and our own script averages over energy, so counts and shares are approximate.", "A shell's centre is the mean energy of the middle 80% of its filled states, over all its element's atoms, and its marks are the means around their 10% and 90% points. Its count includes its share of the bonds, so a formally empty shell has one too.", "What a shell has below the lowest energy that is counted, as in the 2s bands of N, O and F, is left out, so its count can be short.", "Energies are from the valence-band top, and states are counted down to −12 eV. A shell may have gaps between its marks, so its centre is a mean and needn't be a level. Weight in a distant band can pull a mark far out, and the centre too.", "The shares of the highest filled and the lowest empty state are means over any states that are degenerate with them. Those within 0.3 eV can differ, since a flatter band nearby can outweigh that state.", "The remaining notes are on the crystal's structure and ground state.", "The gap in r²SCAN is typically 20 to 30% too narrow, by our tests."], "caution": "Some of these results are doubtful; see the notes after them.", "values": {"filled_shells": {"Al 3p": {"electrons_per_atom": 0.7, "centre_eV": -3.6, "lower_mark_eV": -5.4, "upper_mark_eV": -1.6}, "O 2p": {"electrons_per_atom": 5.2, "centre_eV": -2.6, "lower_mark_eV": -5.3, "upper_mark_eV": -0.6}}, "shares_within_0.3_eV_of_the_valence_band_top_percent": {"O 2p": 97, "Al 3p": 1, "the rest": 2}, "shares_within_0.3_eV_of_the_conduction_band_bottom_percent": {"Al 3p": 12, "O 2p": 5, "the rest": 83}, "shares_of_the_highest_filled_state_percent": {"O 2p": 96, "Al 3p": 1, "the rest": 3}, "shares_of_the_lowest_empty_state_percent": {"Al 3p": 5, "O 2p": 3, "the rest": 92}}, "structure": {"cell": {"a": 7.203, "b": 3.043, "c": 7.588, "beta": 90.66}, "sites": [["Al", "1a", 0, 0, 0], ["Al", "1a", 0.0011, 0, 0.3859], ["Al", "1a", 0.3799, 0, 0.1026], ["Al", "1a", 0.4267, 0, 0.5447], ["Al", "1b", 0.2023, 0.5, 0.7536], ["Al", "1b", 0.6871, 0.5, 0.2425], ["O", "1a", 0.1555, 0, 0.2026], ["O", "1a", 0.1674, 0, 0.5714], ["O", "1a", 0.2551, 0, 0.8905], ["O", "1a", 0.5385, 0, 0.345], ["O", "1a", 0.8093, 0, 0.1482], ["O", "1b", 0.4433, 0.5, 0.6536], ["O", "1b", 0.4964, 0.5, 0.0806], ["O", "1b", 0.8783, 0.5, 0.416], ["O", "1b", 0.9797, 0.5, 0.8769]], "relaxed_in": "r²SCAN", "starting_structure": "a calculated one from the Alexandria database"}, "ground_state": {"method": "r²SCAN", "program": "our DFT code", "energy_above_hull_meV_per_atom": 114, "magnetic_order": "none"}, "notes_on_the_results": {"notes": ["The rest of the states lies in shells that aren't named, such as most elements' outer s, or in no orbital, as between the atoms. At the conduction-band bottom it is so large that the named shells are a poor description.", "The remaining notes are on the crystal's structure and ground state.", "The crystal lies 114 meV per atom above another structure of this formula, a measured one (COD 2300448) in space group R-3c."]}, "run_times": {"this_property": ["Our DFT code, r²SCAN single point with density of states (15 atoms, 128 k-points, 1,152-point k-mesh for the density of states): 22 s on 16 vCPUs (AMD EPYC)."]}}